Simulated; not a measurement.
{"formula": "Na2LiPuBr6", "space_group": "R3", "property": "Bader charges", "method": {"name": "r²SCAN+U (U = 1 eV on Pu), with Bader's analysis of the density", "program": "our DFT code", "known_error": "In our tests on over 100 crystals, our DFT code's and VASP's mean charges of an element differed by 0.01 e in the median, and by about 0.3 e at most, in perchlorates, where our DFT code's match a calculation with all the electrons."}, "notes": ["A Bader charge is not an oxidation state: in a salt it's usually smaller, and in an alloy it also counts how the atoms share the space.", "Our own script averages the atoms' charges, and gives any maximum of the density on a bond between two like atoms of a non-metal or metalloid to those atoms.", "The values leave out spin–orbit coupling.", "The remaining notes are on the crystal's structure and ground state.", "With spin–orbit coupling a gap in r²SCAN+U is usually too narrow, so it needn't be nearer the real one than the gap without.", "r²SCAN+U can choose the wrong magnetic order, or give one to a crystal that really has none."], "caution": "The crystal's structure or ground state is in some doubt; see the notes after the results.", "values": {"mean_charges_e": {"Na": 0.88, "Li": 0.92, "Pu": 1.95, "Br": -0.77}, "mean_basin_volumes_Å3": {"Na": 9.9, "Li": 4.2, "Pu": 21.5, "Br": 42.0}}, "structure": {"cell": {"a": 7.278, "c": 19.702}, "sites": [["Na", "3a", 0, 0, 0], ["Na", "3a", 0, 0, 0.4962], ["Li", "3a", 0, 0, 0.1997], ["Pu", "3a", 0, 0, 0.6923], ["Br", "9b", 0.033, 0.6901, 0.267], ["Br", "9b", 0.0408, 0.3513, 0.7704]], "relaxed_in": "r²SCAN+U (U = 1 eV on Pu)", "starting_structure": "a calculated one from the Alexandria database"}, "ground_state": {"method": "r²SCAN+U", "program": "our DFT code", "energy_above_hull_meV_per_atom": 18, "magnetic_order": "ferromagnetic", "kind_of_order_is_decided_in_this_method": false}, "notes_on_the_results": {"notes": ["The remaining notes are on the crystal's structure and ground state.", "The ground state's moments on plutonium are the spins alone, without the orbital moments that spin–orbit coupling brings. The real moments on plutonium, and their order, may be quite different, or they may vanish.", "The magnetic order is undecided, since the lowest states are too close to rank with confidence. The spins lie 7.3 Å or more apart and hardly couple, so they would be paramagnetic at all but the lowest temperatures.", "An order of the f orbitals strains the crystal by up to 0.2% and shifts atoms by up to 0.01 Å, which is averaged out in the structure that is given."]}, "run_times": {"this_property": ["Our DFT code, r²SCAN+U single point with Bader charges (10 atoms, 144 k-points, spin-polarised): 2.1 min on 16 vCPUs (Intel Xeon)."]}}